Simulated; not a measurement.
{"formula": "Y2CuGa2", "space_group": "C2/m", "property": "Bader charges", "method": {"name": "r²SCAN, with Bader's analysis of the density", "program": "our DFT code", "known_error": "In our tests on over 100 crystals, our DFT code's and VASP's mean charges of an element differed by 0.01 e in the median, and by about 0.3 e at most, in perchlorates, where our DFT code's match a calculation with all the electrons."}, "notes": ["Sites are numbered by element in the order of the structure's list, and are given only where an element's atoms differ by 0.05 e or more.", "A Bader charge is not an oxidation state: in a salt it's usually smaller, and in an alloy it also counts how the atoms share the space.", "Our own script averages the atoms' charges, and gives any maximum of the density on a bond between two like atoms of a non-metal or metalloid to those atoms.", "Electrons between the atoms, as in an electride, count as an atom's unless the density has a maximum there."], "values": {"mean_charges_e": {"Y": 1.61, "Cu": -0.84, "Ga": -1.19}, "charges_of_unlike_sites_e": {"Ga1": -0.8, "Ga2": -1.59}, "mean_basin_volumes_Å3": {"Y": 16.9, "Cu": 19.5, "Ga": 25.5}}, "structure": {"cell": {"a": 10.462, "b": 4.309, "c": 10.502, "beta": 118.26}, "sites": [["Y", "4i", 0.0213, 0, 0.3356], ["Y", "4i", 0.188, 0, 0.1084], ["Cu", "4i", 0.2721, 0, 0.6549], ["Ga", "4i", 0.3562, 0, 0.4357], ["Ga", "4i", 0.4818, 0, 0.1156]], "relaxed_in": "r²SCAN", "starting_structure": "a calculated one from the Alexandria database"}, "ground_state": {"method": "r²SCAN", "program": "our DFT code", "energy_above_hull_meV_per_atom": 16, "magnetic_order": "none"}, "run_times": {"this_property": ["Our DFT code, r²SCAN single point with Bader charges (10 atoms, 480 k-points): 18 s on 16 vCPUs (AMD EPYC)."]}}